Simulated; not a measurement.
{"formula": "C8H16CuIN4S2", "space_group": "C2/c", "property": "Bader charges", "method": {"name": "r²SCAN+rVV10, with Bader's analysis of the density", "program": "our DFT code", "known_error": "In our tests on over 100 crystals, our DFT code's and VASP's mean charges of an element differed by 0.01 e in the median, and by about 0.3 e at most, in perchlorates, where our DFT code's match a calculation with all the electrons."}, "notes": ["Sites are numbered by element in the order of the structure's list, and are given only where an element's atoms differ by 0.05 e or more.", "A Bader charge is not an oxidation state: in a salt it's usually smaller, and in an alloy it also counts how the atoms share the space.", "Our own script averages the atoms' charges, and gives any maximum of the density on a bond between two like atoms of a non-metal or metalloid to those atoms.", "The values leave out spin–orbit coupling.", "The remaining notes are on the crystal's structure and ground state.", "r²SCAN binds monovalent Cu in halides too weakly against divalent Cu and the metal, by 0.3 to 0.5 eV for each Cu atom in our tests against measurement. So it makes the real CuCl, CuBr and CuI unstable, and halides with less Cu too stable.", "r²SCAN+rVV10 puts Cu's and Ag's filled d levels too high, so such a compound's gap is typically 0.6 to 1.1 eV too narrow, and can close."], "structure": {"cell": {"a": 13.69, "b": 7.199, "c": 14.495, "beta": 108.79}, "sites": [["N", "8f", 0.0965, 0.2066, 0.4872], ["N", "8f", 0.1747, 0.4498, 0.5699], ["H", "8f", 0.0701, 0.1311, 0.4248], ["H", "8f", 0.1133, 0.0356, 0.6101], ["H", "8f", 0.1424, 0.3202, 0.1432], ["H", "8f", 0.1465, 0.3277, 0.6905], ["H", "8f", 0.1709, 0.2718, 0.0342], ["H", "8f", 0.2248, 0.0512, 0.5726], ["H", "8f", 0.2249, 0.2007, 0.313], ["H", "8f", 0.2276, 0.1631, 0.8586], ["Cu", "4e", 0, 0.3637, 0.25], ["C", "8f", 0.1132, 0.3889, 0.483], ["C", "8f", 0.159, 0.1277, 0.5805], ["C", "8f", 0.1913, 0.3584, 0.0992], ["C", "8f", 0.1935, 0.3023, 0.6431], ["S", "8f", 0.0662, 0.4719, 0.883], ["I", "4e", 0, 0.0087, 0.25]], "relaxed_in": "r²SCAN+rVV10", "starting_structure": "a measured one from the Crystallography Open Database"}, "values": {"mean_charges_e": {"N": -1.26, "H": 0.1, "Cu": 0.4, "C": 0.47, "S": -0.1, "I": -0.56}, "charges_of_unlike_sites_e": {"H1": 0.46, "H2": 0.06, "H3": 0.04, "H4": 0.05, "H5": 0.07, "H6": 0.05, "H7": 0.05, "H8": 0.06, "C1": 0.86, "C2": 0.34, "C3": 0.34, "C4": 0.33}, "mean_basin_volumes_Å3": {"N": 12.8, "H": 6.0, "Cu": 17.4, "C": 8.3, "S": 27.7, "I": 47.1}}, "ground_state": {"method": "r²SCAN+rVV10", "program": "our DFT code", "energy_above_hull_meV_per_atom": 149, "magnetic_order": "none"}, "run_times": {"this_property": ["Our DFT code, r²SCAN+rVV10 single point with Bader charges (64 atoms, 64 k-points): 35 s on 16 vCPUs (AMD EPYC)."]}}